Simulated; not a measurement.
{"formula": "TaRhGa", "space_group": "P6_3/mmc", "property": "electric field gradients and quadrupole couplings", "method": {"name": "r²SCAN", "program": "dft", "known_error": "In our tests on 74 crystals, 83 quadrupole couplings of various elements lay typically 10% from the measured ones, and within 25% four times in five, though small ones can be far off."}, "notes": ["The gradients are for atoms at rest. Vzz is the tensor's principal value of largest size. A coupling is the size of eQVzz/h, for the isotope's tabulated quadrupole moment Q (Stone, IAEA, INDC(NDS)-0833, 2021).", "Spin–orbit coupling is left out, which can move the gradients at and beside Ta. In our tests it moved some heavy elements' by next to nothing, and Bi's in Bi₂Se₃ by over half."], "caution": "Some of these results are doubtful; see the notes after them.", "structure": {"cell": {"a": 4.426, "c": 5.328}, "sites": [["Ta", "2a", 0, 0, 0], ["Rh", "2c", "1/3", "2/3", 0.25], ["Ga", "2d", "1/3", "2/3", 0.75]], "relaxed_in": "r²SCAN", "starting_structure": "a calculated one from the Alexandria database"}, "values": {"sites": {"Ta": {"Vzz_1e21_V_per_m2": -6.33, "asymmetry": 0.0, "isotope": "181Ta", "quadrupole_coupling_size_MHz": 485, "highest_NQR_line_MHz": 104}, "Rh": {"Vzz_1e21_V_per_m2": 5.96, "asymmetry": 0.0}, "Ga": {"Vzz_1e21_V_per_m2": 4.67, "asymmetry": 0.0, "Vzz_axis": "along c (towards a neighbouring Rh)", "isotope": "69Ga", "quadrupole_coupling_size_MHz": 19.3, "highest_NQR_line_MHz": 9.65}}}, "ground_state": {"method": "r²SCAN", "program": "dft", "energy_above_hull_meV_per_atom": 45, "magnetic_order": "none"}, "notes_on_the_results": {"notes": ["By Löwdin's projections, Ga's p orbital along the axis of Vzz holds 0.79 electrons, and the two across it 0.87 each on average. These counts move charge from anions to cations, so they compare only between sites with like neighbours, and to about 0.03 electron. In our tests an imbalance of under 0.2 electron followed the gradient poorly.", "At Ta and Rh, a coarser mesh of k-points may change the gradient by up to a quarter, or by 0.04 × 10²¹ V/m² where it is small.", "The remaining notes are on the crystal's structure and ground state.", "Another structure of this formula, one from OQMD in space group P-62m, lies 18 meV per atom below the crystal."]}, "run_times": {"this_property": ["r²SCAN single point with electric field gradients (6 atoms, 5,776 k-points): 6 s on 16 vCPUs (AMD EPYC).", "r²SCAN single point with electric field gradients (6 atoms, 2,700 k-points): 17 s on 4 vCPUs (Intel Xeon).", "r²SCAN single point (6 atoms, 1,089 k-points): 13 s on 4 vCPUs (Intel Xeon).", "Together these used 3.6 vCPU-minutes."]}}